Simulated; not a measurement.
{"formula": "Ba2MgGa3", "space_group": "Cm", "property": "orbital make-up of the electronic states", "method": {"name": "r²SCAN, with Löwdin's projections of the states", "program": "our DFT code", "known_error": "In our tests on 61 crystals, our DFT code and VASP agreed within 0.05 eV on a centre and 1 point on a share nine times in ten, but another choice of orbitals often changes a share by 10 to 60% of itself, and typically moves a centre by 0.1 eV, or by 0.3 for an early metal's d and 0.7 for a metal's p."}, "notes": ["Our DFT code projects the states on free atoms' orbitals, made orthogonal by Löwdin's method, and our own script averages over energy, so counts and shares are approximate.", "A shell's centre is the mean energy of the middle 80% of its filled states, over all its element's atoms, and its marks are the means around their 10% and 90% points. Its count includes its share of the bonds, so a formally empty shell has one too.", "Energies are from the Fermi level, and states are counted down to −17 eV. A shell may have gaps between its marks, so its centre is a mean and needn't be a level. Weight in a distant band can pull a mark far out, and the centre too.", "Densities of states are of both spins, and are converged to about 5%, except beside narrow peaks and in dips. Those at the Fermi level are averaged over about 0.1 eV, so beside a steep edge they take in its tail.", "The rest of the states lies in shells that aren't named, such as most elements' outer s, or in no orbital, as between the atoms. Most metals' empty p shells aren't projected on, so their neighbours' counts and shares take in part of that weight.", "The empty d shell of Ba is projected on for the shares, and not for the counts.", "The d shell of Ba is wide enough to take in part of the neighbours' states, so its weight at the Fermi level can be too high.", "These states are calculated without spin–orbit coupling, which would split Ba 5p."], "structure": {"cell": {"a": 11.536, "b": 4.975, "c": 8.004, "beta": 133.67}, "sites": [["Ba", "2a", 0, 0, 0], ["Ba", "2a", 0.5015, 0, 0.3805], ["Mg", "2a", 0.6678, 0, 0.9426], ["Ga", "2a", 0.1823, 0, 0.7752], ["Ga", "2a", 0.3181, 0, 0.6072], ["Ga", "2a", 0.8363, 0, 0.4447]], "relaxed_in": "r²SCAN", "starting_structure": "a calculated one, made by putting other elements into a structure from the Materials Project or the Crystallography Open Database and relaxing it with the learned potential PET-OMat"}, "values": {"filled_shells": {"Ba 5p": {"electrons_per_atom": 5.9, "centre_eV": -13.78, "lower_mark_eV": -14.1, "upper_mark_eV": -13.2}, "Ga 4s": {"electrons_per_atom": 1.4, "centre_eV": -5.78, "lower_mark_eV": -7.5, "upper_mark_eV": -3.0}, "Ga 4p": {"electrons_per_atom": 2.8, "centre_eV": -1.73, "lower_mark_eV": -6.6, "upper_mark_eV": -0.3}}, "states_at_the_fermi_level_per_eV_per_atom": 0.55, "mean_states_per_eV_per_atom_in_ranges_from_the_fermi_level": {"−1.5 to 0 eV": 0.69, "−0.3 to 0 eV": 0.75, "0 to 0.3 eV": 0.36, "0 to 1.5 eV": 0.41}, "shares_at_the_fermi_level_percent": {"Ga 4p": 55, "Ba 5d": 34, "Ga 4s": 2, "the rest": 8}, "states_at_the_fermi_level_per_eV_per_atom_of_its_element": {"Ba 5d": 0.57, "Ga 4s": 0.024, "Ga 4p": 0.61}}, "ground_state": {"method": "r²SCAN", "program": "our DFT code", "energy_above_hull_meV_per_atom": 56, "magnetic_order": "none"}, "notes_on_the_results": {"notes": ["Within 1.5 eV of the Fermi level the density of states, per eV and atom and averaged over about 0.1 eV, is highest (0.91) at the upper end of that range. Within 1.5 eV of the Fermi level it is lowest (0.16) at +0.50 eV."]}, "run_times": {"this_property": ["Our DFT code, r²SCAN single point with density of states, 2 runs (6 atoms, 8×8×8 k-mesh, 15×15×15 k-mesh for the density of states): 88 s to 2.5 min each on 16 vCPUs (Intel Xeon).", "Of these, the runs added for the analysis of the shells (methods run: r²SCAN) used 23 vCPU-minutes.", "Of these, the runs added for the analysis of the Fermi level (methods run: r²SCAN) used 41 vCPU-minutes.", "A calculation may also rest on runs that weren't added for it."]}}